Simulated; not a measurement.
{"formula": "Sc5Mg2Pd2Pt", "space_group": "P4/mbm", "property": "electric field gradients and quadrupole couplings", "method": {"name": "r²SCAN", "program": "our DFT code", "known_error": "These runs use's own PAW data, which differ from the ground state's."}, "notes": ["The gradients are for atoms at rest. Vzz is the tensor's principal value of largest size. A coupling is the size of eQVzz/h, for the isotope's tabulated quadrupole moment Q (Stone, IAEA, INDC(NDS)-0833, 2021). A site's number counts its element's sites in the structure's order.", "Spin–orbit coupling is left out, which can move the gradients at and beside Pt. In our tests it moved some heavy elements' by next to nothing, and Bi's in Bi₂Se₃ by over half.", "We haven't compared a gradient at Pt with measurement, so the known error doesn't cover it."], "caution": "Some of these results are doubtful; see the notes after them.", "structure": {"cell": {"a": 11.198, "c": 3.339}, "sites": [["Sc", "2c", 0, 0.5, 0.5], ["Sc", "8j", 0.0654, 0.1917, 0.5], ["Mg", "4g", 0.1754, 0.6754, 0], ["Pd", "4g", 0.3665, 0.8665, 0], ["Pt", "2a", 0, 0, 0]], "relaxed_in": "r²SCAN", "starting_structure": "a calculated one from the Alexandria database"}, "values": {"sites": {"Sc1": {"Vzz_1e21_V_per_m2": 3.98, "asymmetry": 0.53, "isotope": "45Sc", "quadrupole_coupling_size_MHz": 21.2, "highest_NQR_line_MHz": 4.4}, "Sc2": {"Vzz_1e21_V_per_m2": 4.07, "asymmetry": 0.67, "isotope": "45Sc", "quadrupole_coupling_size_MHz": 21.6, "highest_NQR_line_MHz": 4.42}, "Mg": {"Vzz_1e21_V_per_m2": -0.6, "asymmetry": 0.56, "isotope": "25Mg", "quadrupole_coupling_size_MHz": 2.87, "highest_NQR_line_MHz": 0.817}, "Pd": {"Vzz_1e21_V_per_m2": 8.24, "asymmetry": 0.98, "isotope": "105Pd", "quadrupole_coupling_size_MHz": 132, "highest_NQR_line_MHz": 34.9}, "Pt": {"Vzz_1e21_V_per_m2": 11.3, "asymmetry": 0.0, "Vzz_axis": "along c"}}}, "ground_state": {"method": "r²SCAN", "program": "our DFT code", "energy_above_hull_meV_per_atom": 41, "magnetic_order": "none"}, "notes_on_the_results": {"notes": ["At Pt, a coarser mesh of k-points changes the gradient by 13%.", "By Löwdin's projections in our DFT code, Pt's d orbitals hold 9.03 electrons, and dxy + dx²−y² − (dxz + dyz)/2 − dz² is 0.00, with z along the axis of Vzz. These counts move charge from anions to cations, so they compare only between sites with like neighbours, and to about 0.03 electron. A positive imbalance makes Vzz more positive, but uneven p orbitals, which aren't counted, often outweigh it.", "The gradient at Pd and Pt is what is left of large parts that cancel. In our repeats of gradients over 0.3 × 10²¹ V/m² that passed our other checks, our DFT code's and VASP's sizes differed by over a quarter at 3 of 36 sites of Pd.", "At Sc1, Sc2, Mg and Pd, a coarser mesh of k-points may change the gradient by up to a quarter, or by 0.04 × 10²¹ V/m² where it is small.", "Where the asymmetry is near 1, Vzz's sign and axis say little."]}, "run_times": {"this_property": ["Our DFT code, r²SCAN single point with electric field gradients (20 atoms, 416 k-points): 2.4 min on 4 vCPUs (Intel Xeon).", "Our DFT code, r²SCAN single point with electric field gradients on a coarser k-mesh as a check (20 atoms, 256 k-points): 2.8 min on 4 vCPUs (Intel Xeon).", "Our DFT code, r²SCAN single point (20 atoms, 256 k-points): 40 s on 16 vCPUs (Intel Xeon).", "Together these used 31 vCPU-minutes."]}}